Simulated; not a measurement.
{"material": "amorphous Sm₀.₉Nb₀.₁O₁.₁₆N₀.₂₉ on GaN", "family": "amorphous insulators on GaN and silicon carbide", "design": {"channel": "GaN", "host": "Sm", "guest": "Nb", "share": 0.1, "nitrogen": 0.2}, "what": "one cell of amorphous Sm₀.₉Nb₀.₁O₁.₁₆N₀.₂₉", "formula": "Nb4Sm36N12O46", "method": "Quenched from the melt with the learned potential PET-MAD, which also gave the vibrations, and relaxed with its cell in r²SCAN (our DFT code). The gap with vibrations is from one snapshot, so its difference from the gap at rest is noisy. A gap is at Γ. It passes over one filled level for every 20 anions, and up to as many empty ones that are spread over fewer than ten atoms. The optical permittivity is from r²SCAN in VASP.", "check_against_measurements": {"summary": "Barriers for holes were compared with 18 photoemission values from three groups, mostly of simple oxides on GaN. A change of insulator within one group's values was 0.63 eV off, against 1.03 eV for predicting no change, but among the metal oxides alone it was hardly better than predicting no change. Barriers for electrons failed the same check (1.6 eV off, no better than no change), and oxynitrides, the interface's own dipole and the other properties are unchecked.", "properties": {"barrier for holes": {"bar": "missed, with an error in a change of 0.63 eV, where 0.5 was allowed and predicting no change gives 1.03", "least_change_taken_as_resolved": "0.65 eV"}}, "failed": {"barrier for electrons": "an error in a change of 1.63 eV, against a bar of 0.50 and 1.60 for predicting no change"}}, "known_limit": "Against 12 measured cases on GaN and SiC, ten of this method's conduction edges were within about 0.8 eV, as often high as low. MgO's was about 3 eV too low, and that of an oxide of Al and Ti 1.5 eV too high. So a change in the barrier for electrons between insulators was no better than predicting none. Where our DFT code holds a lanthanide's 4f shell in the core, it uses pslibrary's PAW files with an added f projector. That projector was set by agreement with VASP, so a repeat in VASP isn't wholly independent.", "caveats": ["The learned potential treated Sm as Y. DFT has Sm with its 4f shell in the core, so the edges leave out any 4f levels.", "By our own rule, a cell is partly crystallised if its cations' strongest Bragg peak is over half a perfect crystal's. Glassy ones have 0.15 to 0.4 of it, and some lie between.", "The hybrid's gaps of these glasses can miss those of real films by about 2 eV either way. Silica's is 9.9 eV against a measured 8.9 (Afanas'ev and Stesmans, 2000), and MgO's barriers on GaN are 2.3 eV for holes and 0.1 for electrons, against a measured 1.2 and 2.8 (Supardan and colleagues, 2019)."], "quench_ps": 13.8, "partly_crystallised": false, "density_g_cm3": 6.603, "optical_permittivity_zz": 4.323, "gap_ev": {"r2scan": 3.011, "hse06": 3.769, "dielectric_dependent_pbe0": 4.354, "dielectric_dependent_pbe0_with_vibrations": 4.262}, "cations": {"Nb": {"anions_around": 4.25, "median_bond_angstrom": 1.936}, "Sm": {"anions_around": 5.944, "median_bond_angstrom": 2.361}}, "largest_force_left_ev_angstrom": 0.04, "structure_from_learned_potential": {"lattice_angstrom": [[11.636, 0.0, 0.0], [0.0, 11.636, 0.0], [0.0, 0.0, 11.636]], "sites_fractional": [["O", 0.5917, 0.9273, 0.4067], ["O", 0.1361, 0.9378, 0.4837], ["O", 0.1896, 0.6874, 0.6614], ["N", 0.3498, 0.5872, 0.214], ["Sm", 0.9522, 0.7218, 0.2663], ["Sm", 0.1429, 0.7988, 0.0064], ["O", 0.2778, 0.4414, 0.8752], ["Sm", 0.2843, 0.0716, 0.4979], ["Sm", 0.1724, 0.556, 0.2709], ["O", 0.1476, 0.1302, 0.3603], ["O", 0.823, 0.0694, 0.4268], ["Sm", 0.1661, 0.3078, 0.9552], ["O", 0.2802, 0.6897, 0.9146], ["O", 0.3351, 0.2056, 0.8791], ["O", 0.3792, 0.2072, 0.2704], ["Nb", 0.4959, 0.5661, 0.298], ["Sm", 0.5676, 0.9337, 0.0098], ["O", 0.7095, 0.5107, 0.6408], ["Sm", 0.6448, 0.0831, 0.5049], ["Sm", 0.811, 0.6663, 0.543], ["N", 0.8644, 0.8462, 0.7992], ["O", 0.9567, 0.7992, 0.5626], ["Sm", 0.1508, 0.9633, 0.2826], ["N", 0.4178, 0.9632, 0.8885], ["Sm", 0.649, 0.7885, 0.2771], ["Sm", 0.3165, 0.576, 0.746], ["Sm", 0.8208, 0.7482, 0.9684], ["O", 0.1815, 0.761, 0.3166], ["Nb", 0.0481, 0.2017, 0.6982], ["O", 0.871, 0.3966, 0.3939], ["O", 0.1862, 0.1764, 0.6247], ["Sm", 0.3143, 0.844, 0.7834], ["Sm", 0.5861, 0.3795, 0.5645], ["Nb", 0.7094, 0.8723, 0.7455], ["Sm", 0.8572, 0.4687, 0.7787], ["Sm", 0.6478, 0.4944, 0.0204], ["Sm", 0.1326, 0.754, 0.4953], ["N", 0.7895, 0.6816, 0.3559], ["Sm", 0.4873, 0.0411, 0.2796], ["N", 0.4866, 0.7074, 0.3826], ["O", 0.0881, 0.6695, 0.1298], ["Sm", 0.334, 0.0795, 0.0211], ["Sm", 0.3482, 0.5435, 0.0262], ["Sm", 0.4517, 0.0883, 0.7355], ["Sm", 0.9564, 0.9802, 0.5094], ["O", 0.1238, 0.8767, 0.8303], ["O", 0.6304, 0.1665, 0.3205], ["O", 0.9966, 0.6494, 0.9141], ["O", 0.4623, 0.1366, 0.5375], ["O", 0.7484, 0.5895, 0.8833], ["O", 0.7489, 0.3401, 0.8771], ["N", 0.6087, 0.604, 0.1826], ["N", 0.5706, 0.4294, 0.3669], ["O", 0.7396, 0.8618, 0.114], ["O", 0.1577, 0.407, 0.3845], ["Sm", 0.3543, 0.7882, 0.2467], ["Sm", 0.8703, 0.9943, 0.1417], ["O", 0.9705, 0.8887, 0.0258], ["O", 0.7165, 0.2466, 0.5759], ["Sm", 0.495, 0.8215, 0.5396], ["O", 0.9668, 0.9103, 0.2848], ["N", 0.9417, 0.0846, 0.6769], ["O", 0.9479, 0.5762, 0.6487], ["O", 0.9773, 0.4002, 0.9384], ["Sm", 0.8491, 0.2714, 0.0255], ["Sm", 0.9701, 0.9987, 0.8628], ["O", 0.4807, 0.3862, 0.0513], ["O", 0.5034, 0.8751, 0.1731], ["O", 0.0639, 0.1763, 0.8578], ["O", 0.5107, 0.0986, 0.0952], ["O", 0.0321, 0.6136, 0.4046], ["O", 0.1871, 0.1825, 0.0887], ["O", 0.8278, 0.0969, 0.952], ["N", 0.6682, 0.7668, 0.6285], ["O", 0.9754, 0.3435, 0.6648], ["O", 0.4351, 0.7156, 0.6992], ["Sm", 0.2041, 0.2674, 0.2571], ["Sm", 0.0182, 0.7317, 0.7423], ["O", 0.3623, 0.9413, 0.6275], ["N", 0.1447, 0.4445, 0.1081], ["O", 0.5571, 0.2429, 0.7554], ["N", 0.8799, 0.5652, 0.1284], ["Sm", 0.4522, 0.3517, 0.8584], ["O", 0.2436, 0.913, 0.1169], ["Sm", 0.537, 0.294, 0.2109], ["Sm", 0.8091, 0.2268, 0.3366], ["Sm", 0.7351, 0.1877, 0.7545], ["Nb", 0.0133, 0.5343, 0.043], ["N", 0.6459, 0.0197, 0.7014], ["O", 0.72, 0.3546, 0.146], ["O", 0.3376, 0.9516, 0.3521], ["O", 0.4625, 0.4665, 0.687], ["Sm", 0.5935, 0.6174, 0.7534], ["O", 0.6452, 0.8059, 0.8826], ["O", 0.8957, 0.1747, 0.182], ["Sm", 0.7602, 0.505, 0.2811], ["Sm", 0.0131, 0.4468, 0.4967], ["O", 0.5013, 0.5498, 0.905]]}, "structure_after_r2scan": {"lattice_angstrom": [[12.095, 0.286, 0.103], [0.286, 12.155, 0.047], [0.103, 0.047, 11.45]], "sites_fractional": [["O", 0.5994, 0.9211, 0.4021], ["O", 0.1346, 0.9363, 0.4829], ["O", 0.1885, 0.6782, 0.6485], ["N", 0.3581, 0.5806, 0.219], ["Sm", 0.9511, 0.7223, 0.2592], ["Sm", 0.1412, 0.7991, 0.0214], ["O", 0.2829, 0.4395, 0.8622], ["Sm", 0.2678, 0.0633, 0.5063], ["Sm", 0.1779, 0.5518, 0.2676], ["O", 0.1433, 0.1276, 0.3616], ["O", 0.8199, 0.0542, 0.3942], ["Sm", 0.1668, 0.3079, 0.9426], ["O", 0.2794, 0.687, 0.9203], ["O", 0.3468, 0.2074, 0.8733], ["O", 0.3708, 0.2064, 0.2654], ["Nb", 0.4989, 0.5708, 0.2997], ["Sm", 0.592, 0.9593, 0.0105], ["O", 0.7182, 0.5225, 0.6386], ["Sm", 0.6517, 0.071, 0.5033], ["Sm", 0.8143, 0.6761, 0.5466], ["N", 0.8608, 0.8445, 0.8002], ["O", 0.9625, 0.7981, 0.5588], ["Sm", 0.1493, 0.9672, 0.2719], ["N", 0.4348, 0.9736, 0.8935], ["Sm", 0.6456, 0.7834, 0.274], ["Sm", 0.3231, 0.5849, 0.74], ["Sm", 0.8138, 0.7386, 0.9742], ["O", 0.1826, 0.7656, 0.2877], ["Nb", 0.031, 0.1977, 0.7055], ["O", 0.8707, 0.3988, 0.3993], ["O", 0.1702, 0.1736, 0.6383], ["Sm", 0.3231, 0.8528, 0.8097], ["Sm", 0.6064, 0.3933, 0.5636], ["Nb", 0.7091, 0.8755, 0.7495], ["Sm", 0.8635, 0.476, 0.7876], ["Sm", 0.6441, 0.4845, 0.0184], ["Sm", 0.1365, 0.7545, 0.4807], ["N", 0.7919, 0.6801, 0.3536], ["Sm", 0.482, 0.043, 0.294], ["N", 0.4838, 0.71, 0.383], ["O", 0.0823, 0.6535, 0.1204], ["Sm", 0.3469, 0.0885, 0.0305], ["Sm", 0.346, 0.5341, 0.0247], ["Sm", 0.4529, 0.0889, 0.7341], ["Sm", 0.9537, 0.9765, 0.5052], ["O", 0.1189, 0.8707, 0.8397], ["O", 0.6244, 0.1667, 0.3268], ["O", 0.9814, 0.6298, 0.9056], ["O", 0.462, 0.084, 0.5144], ["O", 0.739, 0.5905, 0.8883], ["O", 0.7455, 0.3421, 0.8756], ["N", 0.6079, 0.6045, 0.1821], ["N", 0.5704, 0.4355, 0.3667], ["O", 0.7447, 0.8596, 0.1203], ["O", 0.1577, 0.4073, 0.3883], ["Sm", 0.3615, 0.7912, 0.2317], ["Sm", 0.8586, 0.9963, 0.1823], ["O", 0.9709, 0.8888, 0.0512], ["O", 0.7278, 0.2386, 0.5527], ["Sm", 0.4849, 0.837, 0.5371], ["O", 0.9758, 0.9035, 0.3038], ["N", 0.9313, 0.0892, 0.6772], ["O", 0.9515, 0.5766, 0.649], ["O", 0.9775, 0.398, 0.9413], ["Sm", 0.8554, 0.2616, 0.0256], ["Sm", 0.9585, 0.9926, 0.8764], ["O", 0.4841, 0.382, 0.0434], ["O", 0.5059, 0.891, 0.1669], ["O", 0.0373, 0.1783, 0.8699], ["O", 0.5214, 0.1138, 0.1016], ["O", 0.0366, 0.6166, 0.3976], ["O", 0.1876, 0.1846, 0.0813], ["O", 0.8121, 0.0907, 0.9649], ["N", 0.666, 0.7834, 0.6275], ["O", 0.9641, 0.3381, 0.6694], ["O", 0.4341, 0.7287, 0.7045], ["Sm", 0.1954, 0.2675, 0.2568], ["Sm", 0.0248, 0.7294, 0.7428], ["O", 0.3475, 0.9468, 0.6461], ["N", 0.1476, 0.4383, 0.1031], ["O", 0.5586, 0.2486, 0.7205], ["N", 0.8823, 0.5606, 0.126], ["Sm", 0.4585, 0.3542, 0.8446], ["O", 0.2511, 0.92, 0.1022], ["Sm", 0.5312, 0.2923, 0.2129], ["Sm", 0.7973, 0.2363, 0.3436], ["Sm", 0.7395, 0.1918, 0.747], ["Nb", 0.0119, 0.5275, 0.0409], ["N", 0.6528, 0.0241, 0.717], ["O", 0.7229, 0.3469, 0.1538], ["O", 0.3327, 0.9413, 0.3526], ["O", 0.4757, 0.4796, 0.6806], ["Sm", 0.5948, 0.629, 0.7546], ["O", 0.6469, 0.8074, 0.8851], ["O", 0.9023, 0.1725, 0.1902], ["Sm", 0.764, 0.508, 0.2806], ["Sm", 0.0104, 0.4499, 0.5002], ["O", 0.4978, 0.5495, 0.9023]]}, "run_times": ["r²SCAN and HSE06 on the channel's crystal in our DFT code (4 atoms): 11 s on 16 vCPUs (Intel Xeon).", "melt, quench and vibrations of the glass with PET-MAD, 6 runs (98 atoms): 893 to 1,673 s each on 4 vCPUs (Intel Xeon).", "r²SCAN relaxation of the glass in our DFT code, 6 runs (98 atoms): 257 to 866 s each on 16 vCPUs (AMD EPYC, Intel Xeon).", "levels of the glass in our DFT code, once with HSE06 and twice with dielectric-dependent PBE0, 6 runs (98 atoms): 407 to 1,509 s each on 16 vCPUs (Intel Xeon).", "melt and quench of the insulator on the channel with PET-MAD, 10 runs (279 atoms): 781 to 1,547 s each on 16 vCPUs (AMD EPYC, Intel Xeon).", "r²SCAN relaxation of the stack in our DFT code, 10 runs (369 atoms): 558 to 919 s each on 16 vCPUs (AMD EPYC, Intel Xeon)."]}